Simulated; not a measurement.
{"formula": "Sc3Zr5", "space_group": "Pmm2", "property": "Bader charges", "method": {"name": "r²SCAN, with Bader's analysis of the density", "program": "our DFT code", "known_error": "In our tests on over 100 crystals, our DFT code's and VASP's mean charges of an element differed by 0.01 e in the median, and by about 0.3 e at most, in perchlorates, where our DFT code's match a calculation with all the electrons."}, "notes": ["Sites are numbered by element in the order of the structure's list, and are given only where an element's atoms differ by 0.05 e or more.", "A Bader charge is not an oxidation state: in a salt it's usually smaller, and in an alloy it also counts how the atoms share the space.", "Our own script averages the atoms' charges, and gives any maximum of the density on a bond between two like atoms of a non-metal or metalloid to those atoms.", "Electrons between the atoms, as in an electride, count as an atom's unless the density has a maximum there.", "The remaining notes are on the crystal's structure and ground state.", "r²SCAN can give a metal moments that are too large, or that the real one lacks, and can choose the wrong order."], "structure": {"cell": {"a": 3.248, "b": 5.171, "c": 11.376}, "sites": [["Sc", "1a", 0, 0, 0], ["Sc", "1b", 0, 0.5, 0.1668], ["Sc", "1c", 0.5, 0, 0.2608], ["Zr", "1a", 0, 0, 0.5047], ["Zr", "1b", 0, 0.5, 0.6681], ["Zr", "1c", 0.5, 0, 0.7517], ["Zr", "1d", 0.5, 0.5, 0.4236], ["Zr", "1d", 0.5, 0.5, 0.914]], "relaxed_in": "r²SCAN", "starting_structure": "a calculated one from the Alexandria database"}, "values": {"mean_charges_e": {"Sc": 0.78, "Zr": -0.47}, "charges_of_unlike_sites_e": {"Sc1": 0.97, "Sc2": 0.83, "Sc3": 0.55, "Zr1": -0.38, "Zr2": -0.07, "Zr3": -0.21, "Zr4": -0.65, "Zr5": -1.04}, "mean_basin_volumes_Å3": {"Sc": 17.7, "Zr": 27.6}}, "ground_state": {"method": "r²SCAN", "program": "our DFT code", "energy_above_hull_meV_per_atom": 21, "magnetic_order": "antiferromagnetic"}, "run_times": {"this_property": ["Our DFT code, r²SCAN single point with Bader charges, 2 runs (16 atoms, 256 k-points, spin-polarised): 97 s to 4.1 min each on 16 vCPUs."]}}